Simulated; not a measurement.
{"formula": "K2Cr2GeS6", "space_group": "C2/m", "property": "effective masses", "method": {"name": "r²SCAN without spin–orbit coupling or phonons, as the bare bands' conductivity masses, averaged over each edge's carriers at 300 K", "program": "The DFT code and BoltzTraP2 26.3.1", "known_error": "We have no test on magnets, whose masses depend strongly on the functional."}, "notes": ["A carrier's mass is the harmonic mean over directions.", "The distance to the next band is the least at one k-point, among the states within 0.1 eV of the edge.", "The moments are held in their order, which a real crystal may have lost at 300 K. Another order, even of nearly the same energy, can halve or double a heavy mass.", "Values are capped at 50 mₑ. A heavier mass is only rough, and the interpolation's noise can make it far too light.", "The remaining notes are on the crystal's structure and ground state.", "r²SCAN can choose the wrong magnetic order, or give one to a crystal that really has none."], "caution": "The crystal's structure or ground state is in some doubt; see the notes after the results.", "structure": {"cell": {"a": 6.14, "b": 10.603, "c": 7.689, "beta": 105.44}, "sites": [["K", "4g", 0, 0.1684, 0], ["Cr", "4h", 0, 0.3334, 0.5], ["Ge", "2c", 0, 0, 0.5], ["S", "4i", 0.272, 0, 0.323], ["S", "8j", 0.226, 0.1663, 0.6751]], "relaxed_in": "r²SCAN", "starting_structure": "a calculated one from the Alexandria database"}, "values": {"electron_mass_mₑ": 1.9, "electron_masses_by_direction_mₑ": {"along a": 1.0, "along b": 1.9, "normal to the ab plane": 11}, "electron_density_of_states_mass_mₑ": 3.4, "effective_density_of_conduction_states_at_300_K_per_cm3": 1.5e+20, "distance_to_the_next_conduction_band_of_its_spin_eV": 0.03, "hole_mass_mₑ": 2.2, "hole_masses_by_direction_mₑ": {"along b": 1.1, "along a": 2.1, "normal to the ab plane": "over 50"}, "hole_density_of_states_mass_mₑ": 5.2, "effective_density_of_valence_states_at_300_K_per_cm3": 3e+20, "distance_to_the_next_valence_band_of_its_spin_eV": 0.0}, "ground_state": {"method": "r²SCAN", "program": "dft", "energy_above_hull_meV_per_atom": 44, "magnetic_order": "antiferromagnetic"}, "notes_on_the_results": {"notes": ["Holes: 1.11 mₑ along b, 2.09 along a and 190 normal to the ab plane, with a harmonic mean of 2.17. Their density-of-states mass, with all bands and valleys, is 5.24 mₑ. At the edge's own wavevector, the next band of its spin lies 0.02 eV lower. Among the states within 0.1 eV of the edge, that vertical distance falls to zero.", "The magnetic cell is twice as large as the crystal's primitive cell. That folds the bands, so the next band can be the same one, brought from another wavevector.", "The remaining notes are on the crystal's structure and ground state.", "Without a U, the gap in r²SCAN of a compound with moments on an open d shell can be several times too narrow."]}, "run_times": {"this_property": ["r²SCAN single point with band energies, 7 runs (22 atoms, 96 k-points, spin-polarised): from 28 s (bands at 2 k-points) to 2.0 min (bands at 258 k-points) on 16 vCPUs (Intel Xeon), summing to 9.9 min.", "BoltzTraP2, band interpolation and Boltzmann transport (22 atoms, 16 bands, 760 irreducible k-points): 23 s on 4 vCPUs (AMD EPYC).", "Together these used 2.7 vCPU-hours."]}}